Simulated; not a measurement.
{"formula": "Bi5O7(NO3)", "space_group": "P2_1/c", "property": "point defect", "of": {"defect": "interstitial O"}, "method": {"name": "r²SCAN supercell at one k-point, searched from several starting structures in PBEsol, corrected for its size, and set against HSE06's band edges", "program": "VASP 6.6.1, with our DFT code for the band edges and the permittivity, and pydefect 0.10.1 for the correction"}, "notes": ["Charges from 0 to −2 were calculated, in a supercell of 128 atoms whose images lie 8.7 Å apart. There, at one mean-value k-point, away from Γ, VASP relaxed nine defect structures with PBEsol, and then, with r²SCAN, the best at each charge that the defect held. A relaxation stops, often at its first step in the second functional, once it is predicted to gain under 4 meV more in the first or 8 meV in the second, and that gain is counted. One that runs out of steps may have up to 50 meV left. The size correction (after Kumagai and Oba) uses a static permittivity of 18 to 24 by axis.", "Only its likeliest places were calculated, so a lower one may have been missed. Only the nearest neighbours are listed, so longer bonds may be left out. In such a compound of Bi, HSE06's gap may be too wide as well as too narrow, and the levels' depths err with it. The edges' error also passes into the formation energies of charged states, and of those with a shallow or localised carrier."], "caution": "Some of these results are doubtful; see the notes after them.", "values": {"host_band_gap_eV": 3.91, "stable_charges": [0, -2], "further_charges_may_be_stable": true, "transition_levels": [{"charges": "0/-2", "above_valence_band_eV": 1.67, "below_conduction_band_eV": 2.25}], "formation_energy_with_fermi_level_at_valence_band_top_eV": {"0": 1.01, "-2": 4.35}, "formation_energy_with_fermi_level_in_mid_gap_eV": 0.44, "growth_for_these_energies": {"chemical_potentials_from_elements_at_0_K_eV": {"O": -0.34}, "in_equilibrium_with": ["N₂ gas at 1000 K and 1 bar", "solid Bi₂O₃ from the Materials Project"]}}, "structure": {"cell": {"a": 8.644, "b": 23.362, "c": 5.559, "beta": 108.34}, "sites": [["Bi", "4e", 0.0013, 0.2014, 0.1984], ["Bi", "4e", 0.3018, 0.5613, 0.4132], ["Bi", "4e", 0.3476, 0.6879, 0.905], ["Bi", "4e", 0.3478, 0.189, 0.8778], ["Bi", "4e", 0.3622, 0.0615, 0.4013], ["N", "4e", 0.0035, 0.0741, 0.6867], ["O", "4e", 0.0692, 0.6105, 0.9789], ["O", "4e", 0.0685, 0.5302, 0.7821], ["O", "4e", 0.145, 0.7453, 0.6602], ["O", "4e", 0.1496, 0.083, 0.8171], ["O", "4e", 0.1596, 0.234, 0.6006], ["O", "4e", 0.2525, 0.641, 0.529], ["O", "4e", 0.3986, 0.1455, 0.5705], ["O", "4e", 0.4579, 0.5291, 0.7729], ["O", "4e", 0.4805, 0.7427, 0.7164], ["O", "4e", 0.4877, 0.5968, 0.2937]], "relaxed_in": "r²SCAN", "starting_structure": "a measured one from the Crystallography Open Database"}, "ground_state": {"method": "r²SCAN", "program": "our DFT code", "energy_above_hull_meV_per_atom": 0, "magnetic_order": "none"}, "notes_on_the_results": {"notes": ["Aligned by the mean electrostatic potential, HSE06's valence-band top lies 0.49 eV below r²SCAN's, and its conduction-band bottom 0.41 eV above r²SCAN's, whose gap is 3.01 eV with the supercell's settings. These values leave out spin–orbit coupling, which narrows the ground state's gap by 0.06 eV. Unless it is said below, a deep level stays put while those edges move, so its depth changes by that edge's shift.", "The level (0/−2) takes more than one electron at once, but there the charge −1 lies 0.03 eV higher with its hole self-trapped (and its self-interaction taken out), so near that a negative U isn't shown.", "At a charge of −2, it has 3 Bi at 2.23 to 2.33 Å, and one O atom has moved 1.0 Å away from it. At a charge of 0, it has 1 Bi at 2.01 Å.", "By these energies the crystal can't form from N₂ and O₂ at 1000 K and 1 bar (−1.03 eV for N and −1.10 eV for O), so the growth that needs the least of those gases is taken, whether or not it is the best. From its element at 0 K, whatever else that would form, it costs 0.34 eV less.", "The following capture's numbers are only for information, and aren't settled, since one of its two states is never stable. At a charge of −1 the defect can capture an electron from the conduction-band bottom, which frees 2.28 eV. The atoms then move, by 4.5 amu^½ Å in mass-weighted distance, and give 0.89 eV to phonons, so the emission peaks at 1.39 eV. Of that relaxation, 0.18 eV is the correction for the cell's size, mostly for the ions' polarisation beyond it. The motion and its forces are only those within the cell. By the forces that set off that motion, the phonons' mean energy is 56 meV, and so the Huang–Rhys factor is 16. That makes the band 0.53 eV wide at half its height in the cold, and 0.59 eV at 300 K. The two states' parabolas cross 0.54 eV up, which is the classical barrier to capture without light. Any error in HSE06's gap passes into these energies. This capture is at the level (−1/−2), 1.63 eV above the valence-band top and 2.28 eV below the conduction-band bottom. That isn't among the levels above, since the state at a charge of −1 misses being stable by 0.03 eV where it comes nearest. In that state the hole traps itself. 29% of its orbital is on one O, with 23% on one Bi and 14% on another O, up to 4.4 Å away. The first O's 3 bonds to Bi, of 2.23 to 2.33 Å, change by between −0.17 and +0.21 Å. The O moves 0.23 Å relative to those neighbours.", "No run was made at a positive charge, since the search stops where PBEsol shows no level of the defect's own for more holes, so such a state isn't ruled out.", "With the Fermi level at the valence-band top, the formation energy is 2.72 eV at a charge of −1. By these runs that charge is never stable.", "With the Fermi level less than 1.74 eV below the conduction-band bottom its energy is below zero, so it would form until it had pushed the Fermi level back.", "The remaining notes are on the crystal's structure and ground state.", "Without spin–orbit coupling, a wide gap in r²SCAN of an oxide of Bi is typically within about 10% of the measured edge of absorption."], "on_the_method": {"known_error": "This sort of defect wasn't checked systematically, but donors' levels deeper than 0.1 eV were 0.4 eV from measured ones on average, and anion vacancies' 0.6 eV; formation energies were 0.5 eV off for Schottky and Frenkel pairs, nearly all in halides, and a like calculation of neutral oxygen vacancies was 0.8 eV off."}}, "run_times": {"this_property": ["Our DFT code, r²SCAN single point, 2 runs (64 atoms): 11 s (12 k-points) and 36 s (40 k-points) on 16 vCPUs (AMD EPYC).", "Our DFT code, HSE06 single point with band energies (64 atoms, 6 k-points, bands at 1 k-point): 5.1 min on 32 vCPUs (AMD EPYC).", "Our DFT code, r²SCAN single point with band energies (64 atoms, 20 k-points, bands at 4 k-points): 26 s on 16 vCPUs (AMD EPYC).", "Our DFT code, r²SCAN DFPT Γ-point phonons, permittivity and Born charges with their ground state (64 atoms, 12 k-points, further k-points of its own for the field's response): 8.8 min on 16 vCPUs (AMD EPYC).", "Our DFT code, r²SCAN DFPT Γ-point phonons with their ground state (64 atoms, 40 k-points): 58 min on 16 vCPUs (AMD EPYC).", "pydefect, finite-size charge corrections, 17 runs: 2 to 15 s each on 4 vCPUs, summing to 94 s.", "Its runs, timed or not, include those on the perfect crystal, and any on an element, but not those behind its hull of competing phases."]}}